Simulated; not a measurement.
{"formula": "Zn(N3)2", "space_group": "P2_1/c", "property": "Seebeck coefficient against doping and temperature", "of": {"carriers": "holes"}, "method": {"name": "Boltzmann equation at a constant relaxation time, on HSE06's bands with spin–orbit coupling, as our own script fitted them to its levels and r²SCAN's", "program": "The DFT code and BoltzTraP2 26.3.1", "known_error": "In our only tests with gaps over 1 eV in r²SCAN, on three oxides and TiCoSb, whose gaps reach 2.2 eV, it fell short of all 14 measured coefficients, typically by a third. Our checks add no k-points between the lines that a note describes, so a value can occasionally be off by several times what they show, above all where many bands cross near an edge, as in a supercell."}, "notes": ["Each mass is that of one parabolic band with as many holes and the same conductivity or Seebeck coefficient.", "The values without an axis are for grains of all orientations side by side. In so low a symmetry the axes are the conductivity's principal ones, which are found anew at each doping and temperature.", "While one sign of carrier conducts, the coefficient depends on how the relaxation time changes with energy, and not on its length. The second set of values has scattering in proportion to the density of states, which in doped crystals missed measurements by more, nearly always falling short, and sometimes had the wrong sign.", "Doping only moves the Fermi level in the static crystal's bands, which is crude at 10²¹ per cm³. Phonon drag and polarons are left out, and whether the crystal can be so doped or so heated isn't calculated.", "The remaining notes are on the crystal's structure and ground state.", "r²SCAN makes azides too stable beside N₂. So an azide can seem stable though the real one would release energy by giving off N₂.", "The gap in r²SCAN+rVV10 is typically 20 to 30% too narrow, by our tests."], "caution": "Some of these results are doubtful; see the notes after them.", "values": {"net_doping_per_cm3": [1e+18, 1e+19, 1e+20, 1e+21], "seebeck_coefficient_microvolt_per_K": {"300 K": [691, 493, 295, 98], "600 K": [756, 558, 360, 168], "900 K": [806, 608, 410, 217]}, "seebeck_coefficient_with_scattering_by_density_of_states_microvolt_per_K": {"300 K": [677, 478, 281, 86], "600 K": [728, 530, 331, 131], "900 K": [767, 569, 370, 173]}, "seebeck_coefficient_by_axis_microvolt_per_K": {"best conducting": {"300 K": [695, 496, 298, 100], "600 K": [756, 557, 359, 165], "900 K": [804, 606, 408, 214]}, "second": {"300 K": [692, 493, 294, 97], "600 K": [770, 572, 374, 186], "900 K": [826, 627, 429, 238]}, "third": {"300 K": [null, null, null, null], "600 K": [null, null, null, null], "900 K": [null, null, null, null]}}, "conductivity_over_relaxation_time_1e18_per_ohm_m_s": {"300 K": [0.0067, 0.067, 0.66, 5.6], "600 K": [0.0049, 0.049, 0.48, 4.3], "900 K": [0.0037, 0.037, 0.37, 3.4]}, "conductivity_over_relaxation_time_by_axis_1e18_per_ohm_m_s": {"best conducting": {"300 K": [0.016, 0.16, 1.6, 14], "600 K": [0.012, 0.12, 1.2, 10], "900 K": [0.0088, 0.088, 0.88, 8.0]}, "second": {"300 K": [0.0027, 0.027, 0.27, 2.2], "600 K": [0.0021, 0.021, 0.21, 1.9], "900 K": [0.0017, 0.017, 0.17, 1.6]}, "third": {"300 K": [null, null, null, null], "600 K": [null, null, null, null], "900 K": [null, null, null, null]}}, "fermi_level_below_the_valence_band_top_eV": {"300 K": [-0.15, -0.09, -0.03, 0.05], "600 K": [-0.36, -0.24, -0.12, 0.02], "900 K": [-0.59, -0.41, -0.23, -0.04]}, "conductivity_mass_in_electron_masses": {"300 K": [4.2, 4.2, 4.3, 5.0], "600 K": [5.7, 5.7, 5.8, 6.6], "900 K": [7.6, 7.6, 7.7, 8.4]}, "seebeck_mass_in_electron_masses": {"300 K": [4.6, 4.6, 4.5, 3.5], "600 K": [3.8, 3.8, 3.8, 3.6], "900 K": [3.8, 3.8, 3.8, 3.7]}, "highest_power_factor_over_relaxation_time_1e10_W_per_m_K2_s": {"300 K": 7.7, "600 K": 12, "900 K": 16}, "doping_at_that_power_factor_per_cm3": {"300 K": 4e+20, "600 K": 9e+20, "900 K": 1e+21}, "seebeck_coefficient_at_that_power_factor_microvolt_per_K": {"300 K": 182, "600 K": 180, "900 K": 217}, "gap_of_these_bands_eV": 4.9}, "structure": {"cell": {"a": 3.433, "b": 16.053, "c": 7.275, "beta": 111.31}, "sites": [["Zn", "4e", 0.0558, 0.0847, 0.1026], ["N", "4e", 0.1604, 0.5378, 0.6741], ["N", "4e", 0.1965, 0.74, 0.6392], ["N", "4e", 0.2962, 0.7016, 0.2324], ["N", "4e", 0.3633, 0.0961, 0.5355], ["N", "4e", 0.3938, 0.6386, 0.3318], ["N", "4e", 0.4065, 0.5677, 0.8233]], "relaxed_in": "r²SCAN+rVV10", "starting_structure": "a calculated one from the Materials Project"}, "ground_state": {"method": "r²SCAN+rVV10", "program": "dft", "energy_above_hull_meV_per_atom": 405, "magnetic_order": "none"}, "notes_on_the_results": {"notes": ["The bands are r²SCAN's, corrected by a fit to HSE06's own levels at 37 k-points. Near the edges the fit misses a point that is left out of it by about 2 meV, on average.", "The bands have a gap of 4.90 eV, against a gap of 3.86 eV in r²SCAN with spin–orbit coupling.", "The sums count the calculated bands' states within 1.2 eV of the band edges, with BoltzTraP2's limit on the Fermi function's argument (fd._FD_XMAX) set to 60. For the second set, our script finds the mean squared velocity at each energy in bins of 0.005 meV, on up to eight randomly shifted k-meshes.", "BoltzTraP2 interpolated the bands from 450 k-points that symmetry leaves distinct, and misses further points near the edges by about 1 meV. The crystal's lattice planes lie up to 16.1 Å apart, so each k-point near a band edge was put on a line of 16 across the zone, at right angles to those planes. As a check, the sums were repeated with lines of half as many, and with a Fourier series that is smoother from one line to the next, each time with other random shifts. That changes the given tables of Seebeck coefficients and conductivities by 3% or less, with a coefficient's size taken as at least 86 μV/K and at most 500. Any that it changes by over 5%, or doesn't give, is null, as is an axis's coefficient wherever its conductivity is. So is any mass or power factor that rests on one, or itself changes by over 10%, or whose best doping isn't settled.", "The highest power factor is sought among the dopings of 10¹⁷ to 10²¹ per cm³ that give the coefficient the carriers' own sign, and leave the Fermi level within 0.5 eV of the gap. At 900 K it is still rising at one of those limits."]}, "run_times": {"this_property": ["r²SCAN single point, 2 runs (28 atoms): 15 s (28 k-points) and 26 s (120 k-points) on 4 vCPUs (Intel Xeon).", "r²SCAN single point with band energies (28 atoms, 28 k-points, bands at 75 k-points): 17 s on 16 vCPUs (Intel Xeon).", "r²SCAN single point with band energies, 2 runs (28 atoms, 28 k-points): 17 s (bands at 36 k-points) and 17 s (bands at 10 k-points) on 4 vCPUs (Intel Xeon 6975P-C).", "r²SCAN+SOC single point with band energies, 9 runs (28 atoms, 28 k-points): from 16 s (bands at 13 k-points) to 2.3 min (bands at 74 k-points) on 16 vCPUs, summing to 10 min.", "Gaussian-process model of a hybrid's correction to the bands, 3 runs: 2 s each on 4 vCPUs (AMD EPYC), summing to 6 s.", "HSE06+SOC single point with band energies, 3 runs (28 atoms, 12 k-points, light settings): from 1.8 min (bands at 9 k-points) to 2.8 min (bands at 12 k-points) on 32 vCPUs (AMD EPYC), summing to 6.4 min.", "BoltzTraP2, band interpolation and Boltzmann transport, 3 runs (28 atoms, 20 bands): from 21 s (250 irreducible k-points) to 45 s (450 irreducible k-points) on 4 vCPUs (AMD EPYC), summing to 1.8 min.", "Together these used 6.5 vCPU-hours."]}}